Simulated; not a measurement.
{"formula": "ScCoH3", "space_group": "Cmcm", "property": "refractive index and optical absorption", "method": {"name": "r²SCAN by independent particles, moved to HSE06's gap, without excitons, local fields, phonons or spin–orbit coupling", "program": "dft", "known_error": "We have no test on magnets, and in our tests on 54 other crystals with direct gaps over 1.2 eV, it missed the refractive index measured below the gap by 3% on average."}, "notes": ["In a magnet one shift for all transitions is crude, and those within an ion's own shell, which colour many such crystals, are missing.", "HSE06 can open a false gap in a magnetic chalcogenide, pnictide or intermetallic compound of V, Cr, Fe, Co or Ni that is really a metal, or make a real gap far too wide: in one of our tests three times the measured one.", "The onsets share the error of HSE06's gap. In our tests on 44 magnetic insulators of 3d metals, HSE06 missed the measured gap, mostly an edge of absorption, by 0.7 eV on average, and was usually too wide.", "The remaining notes are on the crystal's structure and ground state.", "r²SCAN can choose the wrong magnetic order, or give one to a crystal that really has none."], "caution": "Some of these results are doubtful; see the notes after them.", "structure": {"cell": {"a": 3.481, "b": 10.449, "c": 4.286}, "sites": [["Sc", "4c", 0, 0.1288, 0.25], ["Co", "4c", 0, 0.4198, 0.25], ["H", "4c", 0, 0.9237, 0.25], ["H", "8f", 0, 0.3141, 0.5041]], "relaxed_in": "r²SCAN", "starting_structure": "a calculated one, made by putting other elements into a structure from the Materials Project or the Crystallography Open Database and relaxing it with the learned potential PET-OMat"}, "values": {"refractive_index_at_long_wavelengths": 3.98, "electronic_permittivity": 15.9, "refractive_index_at_589_nm": 4.95, "refractive_index_at_589_nm_by_polarisation": {"along a": 5.89, "along b": 4.48, "along c": 4.42}, "birefringence_at_long_wavelengths": 0.788, "birefringence_at_589_nm": 1.426, "abbe_number": null, "onset_of_direct_absorption_at_1_per_μm_eV": 0.95, "onset_above_band_gap_eV": 0.47, "onset_of_direct_absorption_at_10_per_μm_eV": 1.25, "direct_absorption_at_589_nm_per_μm": 47, "efficiency_of_an_ideal_solar_cell_0.5_μm_thick_by_direct_absorption_percent": 10.4}, "ground_state": {"method": "r²SCAN", "program": "dft", "energy_above_hull_meV_per_atom": 0, "magnetic_order": "antiferromagnetic"}, "notes_on_the_results": {"notes": ["Every transition is moved up by 0.42 eV, which makes the least direct gap 0.95 eV, as in HSE06. The band gap in HSE06 is 0.49 eV, and without phonons nothing is absorbed between the two.", "The transition across r²SCAN's least direct gap is weak: its Kane energy 2|p|²/m is 0.50 eV, as a mean over polarisations (1.1 along a, 0.32 along b and 0.13 along c). That is summed over the 2 transitions within about 0.03 eV of the lowest. The first transition at that point whose mean Kane energy is 1 eV or more lies 1.17 eV higher.", "Some polarisation reaches 1 per μm at 0.95 eV, and at 1.15 eV all of them do, a spread of 0.19 eV. By axis, it is first reached at 0.95 eV along a, 0.96 eV along b and 1.01 eV along c.", "Up to 8 eV, the mean ε₂, smoothed by 0.1 eV, has peaks of 8.7 at 1.4 eV and 23 at 2.2 eV.", "Light of 589 nm lies above the direct gap, so the index there is the real part of a complex one, which we haven't tested and which can change fast with the wavelength. The mean index doesn't rise from 656 nm to 486, where it is 5.37 and 3.36, so it has no Abbe number.", "Sunlight (AM1.5G) offers 66.8 mA/cm² above the band gap of 0.49 eV, of which a film 500 nm thick on a mirror, with no reflection at its front, absorbs 50.5 by direct transitions. With only the radiative loss of a perfect absorber with that gap, a film's efficiency would be 10.4%.", "The order of its spins splits polarisations that the given structure makes alike, so the spread of the onsets is unsure, and the birefringence may owe something to that order.", "The remaining notes are on the crystal's structure and ground state.", "Calculated moments can open a gap as narrow as this crystal's in one that is really a metal, as r²SCAN's do in TaSe₂, though a real gap may also be wider."]}, "run_times": {"this_property": ["HSE06 single point with band energies, 5 runs (20 atoms, 50 k-points, spin-polarised): from 13 s (bands at 1 k-point) to 64 s (bands at 12 k-points) on 16 vCPUs, summing to 2.9 min.", "PBEsol+U single point, 2 runs (20 atoms, 18 k-points, spin-polarised): 6 to 7 s each on 4 vCPUs (Intel Xeon).", "PBEsol+U search for the lowest filling of the orbitals (20 atoms, 18 k-points, spin-polarised, light settings): 6 s on 4 vCPUs (Intel Xeon).", "r²SCAN single point with independent-particle optics (20 atoms, 240 k-points, 120-point k-mesh for the optics, 145 bands, k·p interpolation between the k-points, spin-polarised): 58 s on 16 vCPUs (AMD EPYC).", "r²SCAN single point with independent-particle optics (20 atoms, 240 k-points, 1 k-point for the optics, 64 empty bands, spin-polarised): 25 s on 16 vCPUs (Intel Xeon).", "Together these used 70 vCPU-minutes."]}}